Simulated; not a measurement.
{"formula": "VZn5", "space_group": "Cmmm", "property": "magnetic ordering temperature, exchange couplings and magnons", "method": {"name": "r²SCAN linear response, with a classical Monte Carlo", "program": "The DFT code and UppASD 6.0.2"}, "notes": ["The spins are turned slightly, with all the electrons free to relax, and the energy is mapped on E = −Σ J e·e over pairs of unit vectors, so a positive J favours parallel spins.", "The Curie–Weiss temperature is much rougher than an ordering temperature, and can have the wrong sign where couplings compete.", "A coupling's neighbours are the number of such pairs that an atom of its first site has, on average.", "The remaining notes are on the crystal's structure and ground state.", "r²SCAN can give a metal moments that are too large, or that the real one lacks, and can choose the wrong order."], "caution": "Some of these results are doubtful; see the notes after them.", "structure": {"cell": {"a": 3.866, "b": 11.047, "c": 3.946}, "sites": [["V", "2a", 0, 0, 0], ["Zn", "2c", 0.5, 0, 0.5], ["Zn", "4i", 0, 0.3272, 0], ["Zn", "4j", 0, 0.1648, 0.5]], "relaxed_in": "r²SCAN", "starting_structure": "a calculated one from the Alexandria database"}, "values": {"neel_temperature_K": 710, "mean_field_temperature_K": 822, "curie_weiss_temperature_K": -128, "model_keeps_the_order": true, "magnon_bandwidth_meV": 380, "fastest_magnon_speed_km_per_s": 120, "slowest_magnon_speed_km_per_s": 75, "mean_spins_with_what_they_induce_μB": {"V": 1.88}, "chief_couplings": [{"pair": "V–V", "distance_Å": 3.87, "neighbours": 2, "spins": "parallel", "J_meV": -13.2}, {"pair": "V–V", "distance_Å": 3.95, "neighbours": 2, "spins": "opposed", "J_meV": -10.0}, {"pair": "V–V", "distance_Å": 5.52, "neighbours": 4, "spins": "opposed", "J_meV": -19.0}, {"pair": "V–V", "distance_Å": 5.85, "neighbours": 4, "spins": "opposed", "J_meV": -4.9}, {"pair": "V–V", "distance_Å": 7.06, "neighbours": 8, "spins": "parallel", "J_meV": 10.8}, {"pair": "V–V", "distance_Å": 8.93, "neighbours": 8, "spins": "parallel", "J_meV": 4.6}]}, "ground_state": {"method": "r²SCAN", "program": "dft", "energy_above_hull_meV_per_atom": 24, "magnetic_order": "antiferromagnetic"}, "notes_on_the_results": {"notes": ["In this calculation it is a metal.", "All of one atom's couplings add up to: V +212 meV. In such a sum each counts as positive where it favours this order. The model fades them out between 12 and 24 Å, and each sum is of the faded ones, though the chief couplings are given whole. In the model, parallel spins lie 123 meV per spin above this order, with the structure held.", "In the model this order is stable against every small turn, so no spiral, canting or other order lies lower.", "Couplings that oppose this order cancel 31% of those that favour it. The Monte Carlo's figure is sensitive to errors in that share.", "The magnons are from linear spin-wave theory without anisotropy. The higher magnons would be broadened by the electrons' spin flips.", "The response is on a k-mesh of 756 points, with a smearing of 0.1 eV.", "A metal's distant couplings converge slowly. In our test on 142 metals of up to 16 atoms, by the force theorem, a k-mesh 1.5 times as fine, with the couplings faded out by 36 Å, changed the mean-field temperature by a median 1%. It changed those stiffnesses and magnon speeds that we would give as values by a median 3%, and one in ten by over 14%, and it reversed the order's stability against small turns in 9 of the metals."]}, "run_times": {"this_property": ["r²SCAN single point (12 atoms, 96 k-points, spin-polarised, light settings): 7 s on 4 vCPUs (AMD EPYC).", "r²SCAN single point with exchange couplings (12 atoms, 756 k-points, spin-polarised): 8.6 min on 16 vCPUs (Intel Xeon).", "UppASD, classical Heisenberg Monte Carlo temperature scan with the model's ground state and spin waves (2 spins and 692 couplings per cell, supercells of some thousands of spins): 6.4 min on 2 vCPUs (Intel Xeon).", "Together these used 2.5 vCPU-hours."]}}